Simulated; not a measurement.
{"series": "Core levels of the products of the adsorption of the hydrides of Ge, As, Se and Br on β-Si₃N₄(0001) with 6.0 NH₂ and 6.0 NH per nm²", "what_changes": "the element", "about": "These values are gathered from the members' own records, and the series may have further members that aren't given here. A pair of members is compared in the methods that have both. The methods disagree on it if two put it in opposite orders, each by more than any stated margin, and it's otherwise too close to tell if one is within that margin. Signs are counted likewise. A percentage is null where the mean size is within the margin. Agreement between methods doesn't show that they're right.", "quantities": [{"quantity": "shift of the named atom's line from the free molecule's, in eV", "methods_and_checks": ["Plane-wave PAW DFT in VASP 6.6.1, as the difference of total energies with and without a core hole, corrected on a surface for the hole's periodic images. Each functional takes the same structure, which r²SCAN+rVV10 in our DFT code relaxed, mostly from a learned potential's proposal. Each element's binding energies are tied to one measured line, so the functionals' agreement on their size shows little, and it's their changes between members that test them. The runs have a frozen core, and on our test molecules r²SCAN's 2p shifts of Al, Si, P and S were on average 6 to 7% larger than all-electron PySCF's, by up to 0.6 eV, and some metals' were off by as large a share or more. A small shift whose initial- and final-state parts nearly cancel can be off by a larger one. A member with unlike atoms of an element gives the sort that its note names. Unless the quantity names an element, that atom can be of another element from one member to the next, as the one that binds comes first. Outside metals each face has its own zero, its vacuum level, so a change of binding energy between faces includes that of their potentials, and spectra wouldn't show it as it stands. Members can differ in their site and coverage, and their own records have the known errors."], "members": [{"member": "H2Se", "note": "3d5/2 of Se in HSe (which has no bond to the surface), bonded to H; counted from free H2Se's Se bonded to 2 H; its sort is unchecked against measurements", "r²SCAN": -5.52, "HSE06": -5.56, "PBEsol": -5.39}, {"member": "HBr", "note": "3d5/2 of Br (which has no bond to the surface); counted from free HBr's Br bonded to H; its sort is unchecked against measurements", "r²SCAN": -6.17, "HSE06": -6.22, "PBEsol": -6.04}], "agreement": {"margin": 0.1, "all methods": {"on_each_member's_sign": {"agree": 2, "disagree": 0}, "on_each_pair's_order": {"agree": 1, "disagree": 0}}, "HSE06 against r²SCAN": {"on_each_member's_sign": {"agree": 2, "disagree": 0}, "on_each_pair's_order": {"agree": 1, "disagree": 0}, "mean_difference": -0.045, "mean_absolute_difference_as_percent_of_the_mean_size": 0.8, "mean_absolute_difference_in_changes_between_members_as_percent_of_their_mean_size": 1.5}, "PBEsol against r²SCAN": {"on_each_member's_sign": {"agree": 2, "disagree": 0}, "on_each_pair's_order": {"agree": 1, "disagree": 0}, "mean_difference": 0.13, "mean_absolute_difference_as_percent_of_the_mean_size": 2.2, "mean_absolute_difference_in_changes_between_members_as_percent_of_their_mean_size": 0.0}}}, {"quantity": "shift from the substrate's own line, of a surface atom that the species has changed, in eV", "methods_and_checks": ["Plane-wave PAW DFT in VASP 6.6.1, as the difference of total energies with and without a core hole, corrected on a surface for the hole's periodic images. Each functional takes the same structure, which r²SCAN+rVV10 in our DFT code relaxed, mostly from a learned potential's proposal. Each element's binding energies are tied to one measured line, so the functionals' agreement on their size shows little, and it's their changes between members that test them. The runs have a frozen core, and on our test molecules r²SCAN's 2p shifts of Al, Si, P and S were on average 6 to 7% larger than all-electron PySCF's, by up to 0.6 eV, and some metals' were off by as large a share or more. A small shift whose initial- and final-state parts nearly cancel can be off by a larger one. A member with unlike atoms of an element gives the sort that its note names. Unless the quantity names an element, that atom can be of another element from one member to the next, as the one that binds comes first. Outside metals each face has its own zero, its vacuum level, so a change of binding energy between faces includes that of their potentials, and spectra wouldn't show it as it stands. Members can differ in their site and coverage, and their own records have the known errors."], "members": [{"member": "H2Se", "note": "1s of surface N bonded to 3 H and Si; its sort is unchecked against measurements", "r²SCAN": 3.32, "HSE06": 3.34, "PBEsol": 3.09}, {"member": "HBr", "note": "1s of surface N bonded to 3 H and Si; its sort is unchecked against measurements", "r²SCAN": 3.54, "HSE06": 3.57, "PBEsol": 3.31}], "agreement": {"margin": 0.1, "all methods": {"on_each_member's_sign": {"agree": 2, "disagree": 0}, "on_each_pair's_order": {"agree": 1, "disagree": 0}}, "HSE06 against r²SCAN": {"on_each_member's_sign": {"agree": 2, "disagree": 0}, "on_each_pair's_order": {"agree": 1, "disagree": 0}, "mean_difference": 0.025, "mean_absolute_difference_as_percent_of_the_mean_size": 0.7, "mean_absolute_difference_in_changes_between_members_as_percent_of_their_mean_size": 4.5}, "PBEsol against r²SCAN": {"on_each_member's_sign": {"agree": 2, "disagree": 0}, "on_each_pair's_order": {"agree": 1, "disagree": 0}, "mean_difference": -0.23, "mean_absolute_difference_as_percent_of_the_mean_size": 6.7, "mean_absolute_difference_in_changes_between_members_as_percent_of_their_mean_size": 0.0}}}]}